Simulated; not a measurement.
{"formula": "Sr5AlI5", "space_group": "C2/m", "property": "relaxed structure and formation energy", "method": {"name": "r²SCAN+rVV10", "program": "our DFT code"}, "notes": ["A learned potential took the relaxation's first steps, and DFT finished it. No distortion of lower symmetry was looked for, except any that an order of spins or orbitals brings, so the crystal may be unstable against one.", "The values with spin–orbit coupling rest on a further run, with no atom moved. All the others leave it out. In our tests on six compounds, our DFT code and VASP differed by 0.01 eV per atom on average in the coupling's effect on the formation energy.", "The hull is built from a list of measured and predicted phases of these elements, in the same method. Most of those were relaxed by a learned potential and then loosely by DFT, which in a few left the potential's cell as it was.", "A label such as Sr1 counts that element's sites, in the structure's order.", "The formation energy is relative to fcc Sr (ferromagnetic in r²SCAN+rVV10, unlike the real metal; the moments lower that metal by about 8 meV per Sr atom), fcc Al and solid I₂.", "Our list of phases has no other structure of this formula, so none was compared."], "caution": "Some of these results are doubtful; see the notes after them.", "structure": {"cell": {"a": 15.638, "b": 6.604, "c": 9.581, "beta": 108.67}, "sites": [["Sr", "2a", 0, 0, 0], ["Sr", "4i", 0.3537, 0, 0.1558], ["Sr", "4i", 0.3527, 0, 0.6925], ["Al", "2b", 0, 0.5, 0], ["I", "2d", 0, 0.5, 0.5], ["I", "4i", 0.1743, 0, 0.8295], ["I", "4i", 0.1958, 0, 0.3435]], "relaxed_in": "r²SCAN+rVV10", "before_relaxation": {"source": "a guess, made by putting other elements into another crystal's structure, and relaxing or resizing it with learned potentials", "space_group": "C2/m", "cell": {"a": 15.805, "b": 6.631, "c": 9.605, "beta": 108.53}, "sites": [["Sr", "2a", 0, 0, 0], ["Sr", "4i", 0.3543, 0, 0.1547], ["Sr", "4i", 0.3542, 0, 0.693], ["Al", "2b", 0, 0.5, 0], ["I", "2d", 0, 0.5, 0.5], ["I", "4i", 0.1755, 0, 0.8292], ["I", "4i", 0.1942, 0, 0.3429]]}}, "values": {"formation_energy_eV_per_atom": -1.369, "energy_above_hull_meV_per_atom": 16, "cohesive_energy_eV_per_atom": 3.25, "band_gap_eV": 0.41, "gap_is_direct": false, "least_direct_gap_eV": 0.46, "density_g_per_cm3": 3.9, "volume_Å3_per_atom": 42.61, "magnetic_order": "none", "formation_energy_with_spin_orbit_eV_per_atom": -1.356, "band_gap_with_spin_orbit_eV": 0.41, "least_direct_gap_with_spin_orbit_eV": 0.46, "dimensions_of_bonding": 3, "is_polar": false, "nearest_neighbours_Å": {"Sr–Al": 3.1, "Sr–I": 3.34}, "neighbours": {"Sr1": "2 Al at 3.30 Å and 4 I (2 at 3.60 and 2 at 3.71 Å)", "Sr2 and Sr3": "1 Al at 3.10 to 3.11 Å and 5 I at 3.34 to 3.49 Å", "Al": "6 Sr (2 at 3.10, 2 at 3.11 and 2 at 3.30 Å) [octahedron]", "I1": "4 Sr (2 at 3.36 and 2 at 3.38 Å)", "I2": "5 Sr at 3.34 to 3.60 Å", "I3": "5 Sr at 3.38 to 3.71 Å"}, "lowest_mixture_of_other_formulas": [{"formula": "SrI2", "space_group": "Pnma", "share_of_atoms": 0.614, "formation_energy_eV_per_atom": -1.944, "structure_is_from": "the Materials Project"}, {"formula": "Sr2Al2I", "space_group": "P6_3/mmc", "share_of_atoms": 0.227, "formation_energy_eV_per_atom": -0.842, "structure_is_from": "OQMD"}, {"formula": "Sr", "share_of_atoms": 0.159}], "energy_above_that_mixture_meV_per_atom": 16}, "notes_on_the_results": {"notes": ["With a gap as narrow as this crystal's, r²SCAN+rVV10 can put the wrong valley lowest, as it does in Ge.", "Through its 4 I, Sr1 shares edges with 2 Sr, and corners with 12 Sr (Sr–I–Sr 79 to 176°). Through its 5 I, Sr2 shares edges with 6 Sr, and corners with 7 Sr (Sr–I–Sr 80 to 180°). Through its 5 I, Sr3 shares edges with 5 Sr, and corners with 9 Sr (Sr–I–Sr 79 to 180°). That count leaves out Al.", "The relaxed crystal is itself among the listed phases, one built by analogy with a form of Sr₅GaI₅.", "No moments survive from a start with parallel spins.", "The band gap is indirect, from a point near k = (0.74, 0.02, −0.28) to the zone-boundary point k = (1, 0, 0). At their nearest, the two edges' k-points lie 0.26 Å⁻¹ apart. The least direct gap lies at the zone-boundary point k = (1, 0, 0). Here k is in the reciprocal axes of the conventional cell.", "Spin–orbit coupling changes the gap by at most a third, and on average narrows the direct gaps by under a third of the least one, so the bands are taken not to be inverted by it.", "In r²SCAN+rVV10, a gap as narrow as this crystal's is often half the real one, or less."], "on_the_method": {"known_error": "On compounds with a large volume per atom in our tests, it missed measured formation enthalpies by 0.06 eV per atom and volumes by 1.7% on average. Its competing phases and elements may have used any of our builds. Put on one zero, their energies agreed within 0.13 meV per atom in nine of ten, but about one magnetic run in fifty ended in another state."}}, "run_times": {"relaxation_and_ground_state": ["The learned potential PET-MAD, first guess at the structure, which DFT may not use (11 atoms): 23 s on 4 vCPUs (Intel Xeon).", "Our DFT code, r²SCAN+rVV10 single point, 2 runs (11 atoms, 30 k-points): 19 s and 31 s (spin-polarised) on 4 vCPUs (Intel Xeon).", "Our DFT code, r²SCAN+rVV10 relaxation, 2 runs (11 atoms): 7 s (36 k-points, 6 steps) and 10 s (100 k-points, 2 steps) on 16 vCPUs.", "Our DFT code, r²SCAN+rVV10 single point with band energies, 5 runs (11 atoms, 50 k-points): from 5 s (bands at 15 k-points) to 20 s (bands at 89 k-points) on 16 vCPUs, summing to 59 s.", "Our DFT code, r²SCAN+rVV10+SOC single point with band energies, 2 runs (11 atoms, 30 k-points): 25 s (bands at 10 k-points) and 29 s (with a search for the band edges over many further k-points) on 16 vCPUs (Intel Xeon).", "Together these used 40 vCPU-minutes."]}}